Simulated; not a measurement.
{"formula": "Mg3Ag2Zn7", "space_group": "R-3m", "property": "orbital make-up of the electronic states", "method": {"name": "r²SCAN, with Löwdin's projections of the states", "program": "our DFT code", "known_error": "In our tests on 61 crystals, our DFT code and VASP agreed within 0.05 eV on a centre and 1 point on a share nine times in ten, but another choice of orbitals often changes a share by 10 to 60% of itself, and typically moves a centre by 0.1 eV, or by 0.3 for an early metal's d and 0.7 for a metal's p."}, "notes": ["Our DFT code projects the states on free atoms' orbitals, made orthogonal by Löwdin's method, and our own script averages over energy, so counts and shares are approximate.", "A shell's centre is the mean energy of the middle 80% of its filled states, over all its element's atoms, and its marks are the means around their 10% and 90% points. Its count includes its share of the bonds, so a formally empty shell has one too.", "In our tests against measurement (in arXiv:1505.05245 and arXiv:2007.11150), r²SCAN put the d states of Zn and Cd 1.6 to 3.2 eV too high.", "Energies are from the Fermi level, and states are counted down to −12 eV, or −17 for Zn 3d. A shell may have gaps between its marks, so its centre is a mean and needn't be a level. Weight in a distant band can pull a mark far out, and the centre too.", "Densities of states are of both spins, and are converged to about 5%, except beside narrow peaks and in dips. Those at the Fermi level are averaged over about 0.1 eV, so beside a steep edge they take in its tail."], "caution": "Some of these results are doubtful; see the notes after them.", "values": {"filled_shells": {"Ag 4d": {"electrons_per_atom": 9.9, "centre_eV": -5.49, "lower_mark_eV": -6.6, "upper_mark_eV": -4.5}, "Zn 3d": {"electrons_per_atom": 10.0, "centre_eV": -7.92, "lower_mark_eV": -8.5, "upper_mark_eV": -7.4}}, "states_at_the_fermi_level_per_eV_per_atom": 0.2, "mean_states_per_eV_per_atom_in_ranges_from_the_fermi_level": {"−1.5 to 0 eV": 0.28, "−0.3 to 0 eV": 0.22, "0 to 0.3 eV": 0.2, "0 to 1.5 eV": 0.25}, "shares_at_the_fermi_level_percent": {"Ag 4d": 2, "Zn 3d": 1, "the rest": 97}, "states_at_the_fermi_level_per_eV_per_atom_of_its_element": {"Ag 4d": 0.023, "Zn 3d": 0.005}}, "structure": {"cell": {"a": 5.139, "c": 25.905}, "sites": [["Mg", "3a", 0, 0, 0], ["Mg", "6c", 0, 0, 0.1447], ["Ag", "6c", 0, 0, 0.3336], ["Zn", "3b", 0, 0, 0.5], ["Zn", "18h", 0.1649, 0.8351, 0.2465]], "relaxed_in": "r²SCAN", "starting_structure": "a calculated one from the Alexandria database"}, "ground_state": {"method": "r²SCAN", "program": "our DFT code", "energy_above_hull_meV_per_atom": 18, "magnetic_order": "none"}, "notes_on_the_results": {"notes": ["Within 1.5 eV of the Fermi level the density of states, per eV and atom and averaged over about 0.1 eV, is highest (0.35) at −1.05 eV. Within 1.5 eV of the Fermi level it is lowest (0.20) at +0.10 eV.", "The rest of the states lies in shells that aren't named, such as most elements' outer s, or in no orbital, as between the atoms. At the Fermi level it is so large that the named shells are a poor description. Most metals' empty p shells aren't projected on, so their neighbours' counts and shares take in part of that weight."]}, "run_times": {"this_property": ["Our DFT code, r²SCAN single point with density of states (12 atoms, 8×8×8 k-mesh, 15×15×15 k-mesh for the density of states): 33 s on 16 vCPUs (AMD EPYC)."]}}